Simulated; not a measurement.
{"formula": "Lu4Ni13C4", "space_group": "Cmmm", "property": "plasma frequency and Fermi velocity", "method": {"name": "r²SCAN", "program": "The DFT code and BoltzTraP2 26.3.1", "known_error": "In our tests on 28 metals, its plasma frequencies missed the measured ones by 13% in the median and were mostly too high, most of all in the magnets Fe and FeSn, at 1.7 and 2.6 times the measured."}, "notes": ["BoltzTraP2 interpolated the bands from 6552 irreducible k-points. The sums over the Fermi surface are at 300 K, without spin–orbit coupling. The plasma frequency is Drude's, unscreened. All electrons are taken to have one mean free path λ, which isn't calculated. Correlations that make electrons heavier are left out."], "structure": {"cell": {"a": 11.557, "b": 11.822, "c": 3.788}, "sites": [["Lu", "4g", 0.1517, 0, 0], ["Lu", "4i", 0, 0.313, 0], ["Ni", "2c", 0.5, 0, 0.5], ["Ni", "4e", 0.25, 0.25, 0], ["Ni", "4g", 0.3765, 0, 0], ["Ni", "8q", 0.1071, 0.1777, 0.5], ["Ni", "8q", 0.1829, 0.3921, 0.5], ["C", "4f", 0.25, 0.25, 0.5], ["C", "4j", 0, 0.0574, 0.5]], "relaxed_in": "r²SCAN", "starting_structure": "a calculated one from the Materials Project"}, "values": {"plasma_frequency_eV": 2.11, "rms_fermi_velocity_1e5_m_per_s": 2.11, "resistivity_times_mean_free_path_1e-16_ohm_m2": 25.6, "lowest_plasma_frequency_eV": 1.91, "highest_plasma_frequency_eV": 2.29, "resistivity_times_mean_free_path_along_best_axis_1e-16_ohm_m2": 24.1, "resistivity_times_mean_free_path_along_worst_axis_1e-16_ohm_m2": 28.2}, "ground_state": {"method": "r²SCAN", "program": "dft", "energy_above_hull_meV_per_atom": 0, "magnetic_order": "none"}, "notes_on_the_results": {"notes": ["The plasma frequency is 2.29 eV along b, 2.12 along a and 1.91 along c, with a root mean square of 2.11. On their own k-mesh, these sums have 0.47 states per eV and atom at the Fermi level.", "The resistivity times λ is 24.1 × 10⁻¹⁶ Ω m² along b, 24.9 along a and 28.2 along c, with a harmonic mean of 25.6."]}, "run_times": {"this_property": ["r²SCAN single point with band energies, 29 runs (21 atoms, 192 k-points): from 19 s (bands at 60 k-points) to 2.1 min (bands at 320 k-points) on 16 vCPUs, summing to 30 min.", "BoltzTraP2, band interpolation and Boltzmann transport, 5 runs (21 atoms, 11 bands): from 3 s (139 irreducible k-points) to 30 s (2,333 irreducible k-points) on 4 vCPUs (Intel Xeon), summing to 50 s.", "BoltzTraP2, band interpolation and Boltzmann transport (21 atoms, 11 bands, 6,552 irreducible k-points): 2.4 min on 32 vCPUs (AMD EPYC).", "Together these used 9.4 vCPU-hours."]}}